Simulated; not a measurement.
{"series": "Core levels after adsorption of SiH2Cl2 on AlN(0001)", "what_changes": "how the surface is ended", "about": "These values are gathered from the members' own records, and the series may have further members that aren't given here. A pair of members is compared in the methods that have both. The methods disagree on it if two put it in opposite orders, each by more than any stated margin, and it's otherwise too close to tell if one is within that margin. Signs are counted likewise. A percentage is null where the mean size is within the margin. Agreement between methods doesn't show that they're right.", "quantities": [{"quantity": "Si 2p3/2 binding energy from the clean face's vacuum level, in eV", "methods_and_checks": ["Plane-wave PAW DFT in VASP 6.6.1, as the difference of total energies with and without a core hole, corrected on a surface for the hole's periodic images. Each functional takes the same structure, which r²SCAN+rVV10 in our DFT code relaxed, mostly from a learned potential's proposal. Each element's binding energies are tied to one measured line, so the functionals' agreement on their size shows little, and it's their changes between members that test them. The runs have a frozen core, and on our test molecules r²SCAN's 2p shifts of Al, Si, P and S were on average 6 to 7% larger than all-electron PySCF's, by up to 0.6 eV, and some metals' were off by as large a share or more. A small shift whose initial- and final-state parts nearly cancel can be off by a larger one. A member with unlike atoms of an element gives the sort that its note names. Unless the quantity names an element, that atom can be of another element from one member to the next, as the one that binds comes first. Outside metals each face has its own zero, its vacuum level, so a change of binding energy between faces includes that of their potentials, and spectra wouldn't show it as it stands. Members can differ in their site and coverage, and their own records have the known errors."], "members": [{"member": "AlN(0001), with three F for every four top Al atoms", "note": "2p3/2 of Si in SiH2Cl2, bonded to 2 H and 2 Cl; its own record has a doubt; its sort is unchecked against measurements", "r²SCAN": 108.92, "HSE06": 109.02, "PBEsol": 108.77}, {"member": "AlN(0001), with OH on three in four of the top Al atoms and H₂O on the rest", "note": "2p3/2 of Si in SiH2Cl2, bonded to 2 H and 2 Cl, and to O of the surface; its own record has a doubt; its sort is unchecked against measurements", "r²SCAN": 106.38, "HSE06": 106.43, "PBEsol": 106.24}], "agreement": {"margin": 0.1, "all methods": {"on_each_member's_sign": {"agree": 2, "disagree": 0}, "on_each_pair's_order": {"agree": 1, "disagree": 0}}, "HSE06 against r²SCAN": {"on_each_member's_sign": {"agree": 2, "disagree": 0}, "on_each_pair's_order": {"agree": 1, "disagree": 0}, "mean_difference": 0.075, "mean_absolute_difference_as_percent_of_the_mean_size": 0.1, "mean_absolute_difference_in_changes_between_members_as_percent_of_their_mean_size": 2.0}, "PBEsol against r²SCAN": {"on_each_member's_sign": {"agree": 2, "disagree": 0}, "on_each_pair's_order": {"agree": 1, "disagree": 0}, "mean_difference": -0.145, "mean_absolute_difference_as_percent_of_the_mean_size": 0.1, "mean_absolute_difference_in_changes_between_members_as_percent_of_their_mean_size": 0.4}}}, {"quantity": "shift from free SiH2Cl2's Si bonded to 2 H and 2 Cl, in eV", "methods_and_checks": ["Plane-wave PAW DFT in VASP 6.6.1, as the difference of total energies with and without a core hole, corrected on a surface for the hole's periodic images. Each functional takes the same structure, which r²SCAN+rVV10 in our DFT code relaxed, mostly from a learned potential's proposal. Each element's binding energies are tied to one measured line, so the functionals' agreement on their size shows little, and it's their changes between members that test them. The runs have a frozen core, and on our test molecules r²SCAN's 2p shifts of Al, Si, P and S were on average 6 to 7% larger than all-electron PySCF's, by up to 0.6 eV, and some metals' were off by as large a share or more. A small shift whose initial- and final-state parts nearly cancel can be off by a larger one. A member with unlike atoms of an element gives the sort that its note names. Unless the quantity names an element, that atom can be of another element from one member to the next, as the one that binds comes first. Outside metals each face has its own zero, its vacuum level, so a change of binding energy between faces includes that of their potentials, and spectra wouldn't show it as it stands. Members can differ in their site and coverage, and their own records have the known errors."], "members": [{"member": "AlN(0001), with three F for every four top Al atoms", "note": "2p3/2 of Si in SiH2Cl2, bonded to 2 H and 2 Cl; counted from free SiH2Cl2's Si bonded to 2 H and 2 Cl; its own record has a doubt; its sort is unchecked against measurements", "r²SCAN": 0.07, "HSE06": 0.14, "PBEsol": 0.04}, {"member": "AlN(0001), with OH on three in four of the top Al atoms and H₂O on the rest", "note": "2p3/2 of Si in SiH2Cl2, bonded to 2 H and 2 Cl, and to O of the surface; counted from free SiH2Cl2's Si bonded to 2 H and 2 Cl; its own record has a doubt; its sort is unchecked against measurements", "r²SCAN": -2.47, "HSE06": -2.45, "PBEsol": -2.49}], "agreement": {"margin": 0.1, "all methods": {"on_each_member's_sign": {"agree": 1, "disagree": 0, "too_close_to_tell": 1}, "on_each_pair's_order": {"agree": 1, "disagree": 0}}, "HSE06 against r²SCAN": {"on_each_member's_sign": {"agree": 1, "disagree": 0, "too_close_to_tell": 1}, "on_each_pair's_order": {"agree": 1, "disagree": 0}, "mean_difference": 0.045, "mean_absolute_difference_as_percent_of_the_mean_size": 3.5, "mean_absolute_difference_in_changes_between_members_as_percent_of_their_mean_size": 2.0}, "PBEsol against r²SCAN": {"on_each_member's_sign": {"agree": 1, "disagree": 0, "too_close_to_tell": 1}, "on_each_pair's_order": {"agree": 1, "disagree": 0}, "mean_difference": -0.025, "mean_absolute_difference_as_percent_of_the_mean_size": 2.0, "mean_absolute_difference_in_changes_between_members_as_percent_of_their_mean_size": 0.4}}}, {"quantity": "Cl 2p3/2 binding energy from the clean face's vacuum level, in eV", "methods_and_checks": ["Plane-wave PAW DFT in VASP 6.6.1, as the difference of total energies with and without a core hole, corrected on a surface for the hole's periodic images. Each functional takes the same structure, which r²SCAN+rVV10 in our DFT code relaxed, mostly from a learned potential's proposal. Each element's binding energies are tied to one measured line, so the functionals' agreement on their size shows little, and it's their changes between members that test them. The runs have a frozen core, and on our test molecules r²SCAN's 2p shifts of Al, Si, P and S were on average 6 to 7% larger than all-electron PySCF's, by up to 0.6 eV, and some metals' were off by as large a share or more. A small shift whose initial- and final-state parts nearly cancel can be off by a larger one. A member with unlike atoms of an element gives the sort that its note names. Unless the quantity names an element, that atom can be of another element from one member to the next, as the one that binds comes first. Outside metals each face has its own zero, its vacuum level, so a change of binding energy between faces includes that of their potentials, and spectra wouldn't show it as it stands. Members can differ in their site and coverage, and their own records have the known errors."], "members": [{"member": "AlN(0001), with three F for every four top Al atoms", "note": "2p3/2 of Cl in SiH2Cl2, bonded to Si, and to Al of the surface; its own record has a doubt; its sort is unchecked against measurements", "r²SCAN": 206.83, "HSE06": 206.85, "PBEsol": 206.78}, {"member": "AlN(0001), with OH on three in four of the top Al atoms and H₂O on the rest", "note": "2p3/2 of Cl in SiH2Cl2, bonded to Si; its own record has a doubt; its sort is unchecked against measurements", "r²SCAN": 203.18, "HSE06": 203.12, "PBEsol": 203.24}], "agreement": {"margin": 0.1, "all methods": {"on_each_member's_sign": {"agree": 2, "disagree": 0}, "on_each_pair's_order": {"agree": 1, "disagree": 0}}, "HSE06 against r²SCAN": {"on_each_member's_sign": {"agree": 2, "disagree": 0}, "on_each_pair's_order": {"agree": 1, "disagree": 0}, "mean_difference": -0.02, "mean_absolute_difference_as_percent_of_the_mean_size": 0.0, "mean_absolute_difference_in_changes_between_members_as_percent_of_their_mean_size": 2.2}, "PBEsol against r²SCAN": {"on_each_member's_sign": {"agree": 2, "disagree": 0}, "on_each_pair's_order": {"agree": 1, "disagree": 0}, "mean_difference": 0.005, "mean_absolute_difference_as_percent_of_the_mean_size": 0.0, "mean_absolute_difference_in_changes_between_members_as_percent_of_their_mean_size": 3.0}}}, {"quantity": "shift from free SiH2Cl2's Cl bonded to Si, in eV", "methods_and_checks": ["Plane-wave PAW DFT in VASP 6.6.1, as the difference of total energies with and without a core hole, corrected on a surface for the hole's periodic images. Each functional takes the same structure, which r²SCAN+rVV10 in our DFT code relaxed, mostly from a learned potential's proposal. Each element's binding energies are tied to one measured line, so the functionals' agreement on their size shows little, and it's their changes between members that test them. The runs have a frozen core, and on our test molecules r²SCAN's 2p shifts of Al, Si, P and S were on average 6 to 7% larger than all-electron PySCF's, by up to 0.6 eV, and some metals' were off by as large a share or more. A small shift whose initial- and final-state parts nearly cancel can be off by a larger one. A member with unlike atoms of an element gives the sort that its note names. Unless the quantity names an element, that atom can be of another element from one member to the next, as the one that binds comes first. Outside metals each face has its own zero, its vacuum level, so a change of binding energy between faces includes that of their potentials, and spectra wouldn't show it as it stands. Members can differ in their site and coverage, and their own records have the known errors."], "members": [{"member": "AlN(0001), with three F for every four top Al atoms", "note": "2p3/2 of Cl in SiH2Cl2, bonded to Si, and to Al of the surface; counted from free SiH2Cl2's Cl bonded to Si; its own record has a doubt; its sort is unchecked against measurements", "r²SCAN": 0.38, "HSE06": 0.42, "PBEsol": 0.32}, {"member": "AlN(0001), with OH on three in four of the top Al atoms and H₂O on the rest", "note": "2p3/2 of Cl in SiH2Cl2, bonded to Si; counted from free SiH2Cl2's Cl bonded to Si; its own record has a doubt; its sort is unchecked against measurements", "r²SCAN": -3.27, "HSE06": -3.31, "PBEsol": -3.21}], "agreement": {"margin": 0.1, "all methods": {"on_each_member's_sign": {"agree": 2, "disagree": 0}, "on_each_pair's_order": {"agree": 1, "disagree": 0}}, "HSE06 against r²SCAN": {"on_each_member's_sign": {"agree": 2, "disagree": 0}, "on_each_pair's_order": {"agree": 1, "disagree": 0}, "mean_difference": 0.0, "mean_absolute_difference_as_percent_of_the_mean_size": 2.2, "mean_absolute_difference_in_changes_between_members_as_percent_of_their_mean_size": 2.2}, "PBEsol against r²SCAN": {"on_each_member's_sign": {"agree": 2, "disagree": 0}, "on_each_pair's_order": {"agree": 1, "disagree": 0}, "mean_difference": 0.0, "mean_absolute_difference_as_percent_of_the_mean_size": 3.3, "mean_absolute_difference_in_changes_between_members_as_percent_of_their_mean_size": 3.3}}}]}